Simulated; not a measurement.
{"subject": "Segregation of Rh in place of Al to the Σ5 (310)[001] symmetric tilt boundary of RhAl (CsCl type)", "series": ["Guests in place of Al at the Σ5 (310)[001] symmetric tilt boundary of RhAl (CsCl type), in which the guest changes", "Rh in place of Al at the grain boundaries of RhAl (CsCl type), in which the boundary changes"], "method": "Plane-wave PAW r²SCAN, at a cutoff of 450 eV, with no spin–orbit coupling, zero-point energy or entropy. The periodic cell has 156 sites and one guest for every 0.84 nm² of the boundary, 8.9 Å from its images. Its size is fixed, and its second boundary, whose atoms are held, is 12.7 Å away. The learned potential PET-MAD proposed forms at the boundary from 33 starts. r²SCAN relaxed 5 of those forms, mostly the likeliest to be lowest. The perfect crystal, in a cell of 128 sites, was searched likewise. A guest beside a vacancy wasn't tried, and a large one may lie lower there. Relaxations ran to 0.015 eV/Å, looser than the program's default, on 5 k-points with a Gaussian smearing of 0.25 eV. Each energy is a single point on 27 k-points, at a smearing of 0.15 eV, with a search for lower electronic states, extrapolated to no smearing. In those the program solves a few k-points and interpolates to the rest, which isn't its default, and the search's trials take a coarser mesh. The other cells' meshes are about as dense. The other methods are such single points on r²SCAN's lowest structures, scaled to their own volume of RhAl: PBEsol (360 eV, lengths × 0.9977) and RPBE (360 eV, lengths × 1.0142). Neighbours are an element's atoms up to 1.25 times as far as its nearest. A Bader charge is left out where the program warned that the basins are ill-defined. A segregation energy is a form's energy less that of the guest's lowest form in the perfect crystal, so a negative one means that the boundary binds it. Whether the guest would dissolve or precipitate isn't tested.", "known_errors": "In our tests on 6 cases in conducting compounds, twice the area moved the lowest segregation energy by 0.03 eV on average (3% of the mean size, and at most 0.05 eV), and the change in the work of separation by 0.02 eV on average (2% of the mean size, and at most 0.03 eV). Harder searches on other potentials found a form over 0.05 eV lower, in the bulk or at the boundary, in 1 of 20 random cases, and on the faces in 1 of 20. The wider cells were of NiAl, RuAl and TiN, the searches were in those, ZrN and TaN, and neither had a silicide or an antisite.", "lab_check": "Too few measurements could be compared to pass or fail our segregation energies in conducting compounds. Against the only one, a loosely measured free energy in NiAl, r²SCAN bound the guest too strongly, by 438% of the measured size.", "clean_boundary": {"method": "r²SCAN", "crystal": "CsCl type", "sigma": 5, "disorientation_deg": 36.87, "energy_J_m2": 1.503, "excess_volume_A": 0.47, "work_of_separation_J_m2": 3.5, "roomiest_hole_radius_A": 2.24, "roomiest_hole_radius_in_the_bulk_A": 1.67, "repeat_in_coincidence_cells": 1, "found_by": "A search of 1,000 trials on interatomic potentials, ranked by the learned PET-MAD, varied the grains' slide, the boundary's number of atoms and its repeat, at the crystal's composition. r²SCAN relaxed the lowest candidates, and this is the lowest of those that ended soundly, or the simplest that ties with it."}, "in_the_perfect_crystal": [{"form": "in place of Al", "r²SCAN": {"site_without_the_guest": {"neighbours": "8 Rh at a mean 2.58 Å and 6 Al at a mean 2.98 Å", "Voronoi_volume_A3": 13.2}, "guest_to_neighbours_A": {"Rh": [2.65, 2.65, 2.65, 2.65, 2.65, 2.65, 2.65, 2.65], "Al": [2.91, 2.91, 2.91, 2.91, 2.91, 2.91]}, "guest_Voronoi_volume_A3": 13.8, "largest_move_of_the_host_A": 0.07, "guest_Bader_charge_e": -0.42}}], "at_the_boundary": [{"form": "in place of Al, 1.3 Å from the plane", "such_places_per_nm2": 7.13, "r²SCAN": {"site_without_the_guest": {"neighbours": "6 Rh at a mean 2.55 Å and 6 Al at a mean 2.90 Å", "Voronoi_volume_A3": 14.2}, "guest_to_neighbours_A": {"Al": [2.3, 2.8, 2.83, 2.84], "Rh": [2.66, 2.66, 2.74, 2.75, 2.81, 2.81]}, "guest_Voronoi_volume_A3": 15.0, "largest_move_of_the_host_A": 0.27, "guest_Bader_charge_e": -0.93, "segregation_energy_eV": -1.03}}, {"form": "in place of Al, on the plane (the roomiest site)", "such_places_per_nm2": 3.56, "r²SCAN": {"site_without_the_guest": {"neighbours": "8 Rh at a mean 2.71 Å and 6 Al at a mean 3.10 Å", "Voronoi_volume_A3": 15.7}, "guest_off_that_site_A": 0.36, "guest_to_neighbours_A": {"Al": [2.68, 2.68, 2.87, 2.87, 3.34, 3.34], "Rh": [2.72, 2.72, 2.72, 2.72, 2.93, 2.93, 2.93, 2.93]}, "guest_Voronoi_volume_A3": 15.8, "largest_move_of_the_host_A": 0.13, "segregation_energy_eV": -0.91}}, {"form": "in place of Al, 1.9 Å from the plane", "such_places_per_nm2": 7.13, "r²SCAN": {"site_without_the_guest": {"neighbours": "8 Rh at a mean 2.64 Å and 5 Al at a mean 3.01 Å", "Voronoi_volume_A3": 14.4}, "guest_to_neighbours_A": {"Rh": [2.61, 2.61, 2.72, 2.72, 2.72, 2.72, 2.82, 2.82], "Al": [2.62, 2.85, 2.85, 3.14, 3.26]}, "guest_Voronoi_volume_A3": 15.0, "largest_move_of_the_host_A": 0.21, "segregation_energy_eV": -0.28}}, {"form": "in place of Al, 3.1 Å from the plane (the tightest site)", "such_places_per_nm2": 7.13, "r²SCAN": {"site_without_the_guest": {"neighbours": "8 Rh at a mean 2.57 Å and 6 Al at a mean 3.02 Å", "Voronoi_volume_A3": 13.2}, "guest_to_neighbours_A": {"Rh": [2.55, 2.55, 2.65, 2.65, 2.65, 2.65, 2.67, 2.67], "Al": [2.82, 2.94, 2.94, 2.94, 3.01, 3.18]}, "guest_Voronoi_volume_A3": 13.7, "largest_move_of_the_host_A": 0.1, "guest_Bader_charge_e": -0.29, "segregation_energy_eV": 0.41}}], "lowest_form": {"segregation_energy_eV": {"r²SCAN": -1.03, "PBEsol": -0.95, "RPBE": -0.9}, "agreement": "The methods agree on the sign. In r²SCAN, PBEsol and RPBE the boundary binds the guest. They span 0.13 eV, or 13% of the largest."}, "cohesion": {"method": "The cell is parted at a weak cut, though not the weakest, by 13 Å of vacuum, with a dipole correction, and relaxed. The change in the work of separation is the guest's energy on the faces less that in its lowest form at the boundary (Rice and Wang's measure), so a positive one strengthens it and a negative one embrittles it. This is ideal brittle parting, with no plasticity, and it matters only as far as the guest gathers there. r²SCAN relaxed 3 of the potential's forms on the faces.", "lab_check": "Too few measurements could be compared to pass or fail our changes to cohesion in conducting compounds. r²SCAN had the right sign for 0 of 2 guests that mechanical tests find to strengthen NiAl's boundaries, or for 2 of 2 with the guest left where the cut finds it. No other compound was checked.", "with_the_guest_in_its_lowest_form_on_or_just_under_either_face": {"form": "0.9 Å beneath the outermost plane of a face that ends in Rh, though open to the vacuum, with one Al site left empty on the other face", "r²SCAN": {"site_without_the_guest": {"neighbours": "4 Rh at a mean 2.49 Å and 3 Al at a mean 2.90 Å"}, "guest_to_neighbours_A": {"Al": [2.44, 2.44, 2.47, 2.47], "Rh": [2.85, 3.01, 3.02]}, "largest_move_of_the_host_A": 0.1, "guest_Bader_charge_e": -1.66, "change_in_work_function_eV": 0.02, "segregation_energy_eV": -1.01}, "change_in_work_of_separation_eV_per_guest": {"r²SCAN": 0.02, "PBEsol": 0.27, "RPBE": -0.16}, "at_this_coverage": {"r²SCAN": {"J_m2": 0.0, "percent_of_the_clean_work": 0.1}}, "agreement": "The methods disagree on the sign. In RPBE it lowers the work of this parting, which may not be the easiest. In PBEsol it raises the work of this parting, which may not be the easiest. In r²SCAN the value is within 0.05 eV of zero. They span 0.43 eV, or 159% of the largest."}, "with_the_guest_left_where_that_cut_finds_it": "the same form"}, "structure": {"about": "The lowest form at the boundary, relaxed in r²SCAN, in Å, from the guest outwards. The boundary is normal to z.", "cell": [[8.936, 0.0, 0.0], [0.0, 9.419, 0.0], [0.0, 0.0, 25.427]], "atoms": "Rh 0.00 0.00 0.00; Al 0.01 0.20 2.30; Rh -1.50 -1.89 -1.11; Rh 1.50 -1.89 -1.11; Rh -1.46 1.02 -2.09; Rh 1.47 1.02 -2.08; Al 0.01 -2.62 0.99; Rh -1.51 2.06 1.16; Rh 1.53 2.06 1.15; Al -2.82 0.11 -0.26; Al 2.83 0.11 -0.26; Al 0.00 2.80 -0.87; Al 0.00 -0.91 -2.92; Al -2.96 0.18 2.34; Al 2.98 0.18 2.34; Rh -1.49 -1.74 3.10; Rh 1.51 -1.74 3.10; Al -2.95 -2.74 1.01; Al 2.96 -2.74 1.01; Al -2.96 2.89 -0.92; Al 2.97 2.89 -0.92; Al 0.01 3.00 3.03; Al -2.98 -0.91 -2.93; Al 0.00 -3.76 -2.04; Al 2.99 -0.91 -2.92; Al 0.00 1.94 -3.94; Rh -1.48 1.09 4.11; Rh 1.49 1.09 4.11; Rh -1.48 -4.63 -0.26; Rh 1.48 -4.63 -0.26; Rh -4.46 -1.79 -1.00; Rh -4.46 1.82 1.03; Rh -4.46 1.02 -1.97; Rh -1.49 -2.79 -3.94; Rh -1.48 3.79 -2.99; Rh 1.50 -2.79 -3.94; Rh 1.49 3.79 -2.99; Al 0.01 -0.85 4.99; Rh -1.49 0.03 -4.85; Rh 1.50 0.03 -4.85; Al -2.98 2.99 3.01; Al -2.99 -3.73 -2.02; Al 2.99 -3.73 -2.01; Al 3.00 2.99 3.01; Al -2.97 1.93 -3.89; Al 2.98 1.93 -3.89; Rh -1.49 -4.52 2.31; Rh 1.50 -4.52 2.31; Al 0.01 -3.64 4.07; Rh -4.46 -1.74 3.08; Al -2.97 -0.85 4.99; Al 2.99 -0.86 4.99; Al 0.00 -1.85 -5.80; Rh -4.46 1.10 4.10; Al -2.97 -3.64 4.08; Al 2.98 -3.64 4.08; Al 0.01 2.00 5.99; Rh -4.46 -4.60 -0.24; Rh -1.48 3.87 5.06; Rh 1.50 3.87 5.06; Rh -4.46 -2.79 -3.92; Rh -4.46 0.04 -4.82; Rh -4.46 3.79 -2.98; Rh -1.49 2.85 -5.83; Rh 1.50 2.85 -5.83; Al 0.00 -4.68 -4.84; Rh -1.48 -2.73 5.99; Rh 1.49 -2.73 5.99; Rh -4.46 -4.53 2.32; Al -2.97 -1.85 -5.80; Al 2.98 -1.85 -5.80; Al 0.01 0.94 -6.73; Al -2.97 2.00 5.98; Al 2.98 2.00 5.98; Rh -1.48 0.09 6.90; Rh 1.50 0.09 6.90; Al -2.97 -4.69 -4.84; Al 2.98 -4.69 -4.84; Al -2.97 0.94 -6.73; Al 2.98 0.94 -6.73; Rh -4.46 3.86 5.06; Rh -1.49 -3.74 -6.73; Rh 1.50 -3.74 -6.73; Rh -1.49 -0.90 -7.66; Rh -4.46 2.85 -5.81; Rh 1.50 -0.90 -7.66; Rh -4.46 -2.73 5.98; Al 0.01 -1.80 7.87; Rh -4.46 0.09 6.89; Al 0.01 -4.63 6.91; Rh -1.48 2.90 7.89; Rh 1.50 2.90 7.89; Al 0.01 3.80 -7.71; Al -2.97 -1.80 7.87; Al 2.98 -1.80 7.87; Al -2.97 -4.63 6.91; Al 2.99 -4.63 6.91; Al 0.01 0.98 8.80; Rh -4.46 -3.74 -6.72; Rh -4.46 -0.90 -7.66; Rh -1.48 1.85 -8.62; Rh 1.50 1.85 -8.62; Al 0.01 -2.80 -8.62; Al -2.98 3.80 -7.71; Al 2.99 3.80 -7.71; Al -2.97 0.98 8.80; Al 2.98 0.98 8.80; Rh -4.46 2.90 7.89; Al -2.97 -2.80 -8.62; Al 2.98 -2.80 -8.62; Rh -1.48 -3.71 8.80; Rh 1.50 -3.71 8.80; Al 0.01 0.00 -9.74; Rh -1.48 -0.87 9.73; Rh 1.50 -0.87 9.73; Rh -4.46 1.85 -8.62; Al -2.97 0.00 -9.74; Al 2.98 0.00 -9.74; Al 0.01 3.83 9.78; Rh -4.46 -3.71 8.79; Rh -1.48 -1.92 -10.39; Rh 1.50 -1.92 -10.39; Rh -4.46 -0.87 9.73; Al 0.01 2.83 -10.38; Rh -1.48 -4.70 -9.60; Rh 1.50 -4.70 -9.60; Al -2.97 3.83 9.78; Al 2.98 3.83 9.78; Rh -1.48 1.87 10.69; Rh 1.50 1.87 10.69; Al 0.01 -2.78 10.69; Al -2.97 2.83 -10.38; Al 2.98 2.83 -10.38; Al -2.97 -2.78 10.69; Al 2.98 -2.78 10.69; Rh -4.46 -1.92 -10.39; Rh -4.46 -4.70 -9.60; Rh -4.46 1.87 10.69; Al 0.01 0.00 11.81; Rh -1.48 1.12 -11.68; Rh 1.50 1.12 -11.68; Al -2.97 0.00 11.81; Al 2.98 0.00 11.81; Al 0.01 -3.74 -11.68; Rh -4.46 1.12 -11.68; Al -2.97 -3.74 -11.68; Al 2.98 -3.74 -11.68; Rh -1.48 -4.69 11.67; Rh 1.49 -4.69 11.67; Rh -1.48 -1.92 12.46; Rh 1.50 -1.92 12.46; Al 0.01 2.83 12.45; Al -2.97 2.83 12.45; Al 2.98 2.83 12.45; Rh -4.46 -4.69 11.67; Rh -4.46 -1.92 12.46"}, "run_times": ["relaxations with the learned potential PET-MAD, which propose the guest's sites, 3 runs (128 to 156 atoms): 72 to 111 s each on 16 vCPUs (AMD EPYC, Intel Xeon).", "r²SCAN relaxation, 10 runs (128 to 156 atoms): 104 to 591 s each on 8 vCPUs (AMD EPYC, Intel Xeon).", "r²SCAN single point, with a search for lower electronic states, in the DFT code (128 atoms): 32 s on one H100.", "r²SCAN single point, with a search for lower electronic states, in the DFT code, 7 runs (128 to 156 atoms): 31 to 58 s each on one H200.", "PBEsol stresses of the perfect crystal, for its lattice, in the DFT code (2 atoms): 10 s on 16 vCPUs (AMD EPYC).", "PBEsol single point, with a search for lower electronic states, in the DFT code, 5 runs (128 to 156 atoms): 17 to 37 s each on one H200.", "PBEsol single point, with a search for lower electronic states, in the DFT code (128 atoms): 21 s on one H100.", "RPBE stresses of the perfect crystal, for its lattice, in the DFT code (2 atoms): 8 s on 16 vCPUs (AMD EPYC).", "RPBE single point, with a search for lower electronic states, in the DFT code (128 atoms): 19 s on one H100.", "RPBE single point, with a search for lower electronic states, in the DFT code, 5 runs (128 to 156 atoms): 17 to 36 s each on one H200.", "r²SCAN single point, with a search for lower electronic states, in the DFT code (156 atoms): 1,532 s on 16 vCPUs (Intel Xeon).", "r²SCAN relaxation, 5 runs (156 atoms): 14 to 18 s each on one H200."]}